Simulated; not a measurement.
{"formula": "Sr3LaP3", "space_group": "P2_13", "property": "surface energy and band edges", "of": {"face": "(2 1 0)", "termination": "SrLa, with P at 0.23 Å beneath it as cut"}, "method": {"name": "r²SCAN+rVV10 on a slab, with HSE06 for the band edges that are marked so", "program": "dft", "known_error": "In our tests on ten faces, ionisation energies were on average 0.4 eV off in HSE06 and 0.8 in r²SCAN, and up to 1.1 and 1.7 too low (MgO), and seven faces' affinities 0.3 and 0.4 eV off on average, and up to 0.9 and 1.2; the surface energy is untested."}, "notes": ["The band edges are the crystal's own, and leave out the face's states in the gap.", "The slab is bare and stoichiometric. A learned potential (PET-OMat) chose its cut and starting positions, from which r²SCAN+rVV10 relaxed it, with its middle held. A reconstruction may have been missed.", "The remaining notes are on the crystal's structure and ground state.", "The gap in r²SCAN+rVV10 is typically 20 to 30% too narrow, by our tests."], "structure": {"cell": {"a": 9.18}, "sites": [["Sr", "4a", 0.0658, 0.0658, 0.0658], ["Sr", "4a", 0.5692, 0.5692, 0.5692], ["Sr", "4a", 0.8138, 0.8138, 0.8138], ["La", "4a", 0.3126, 0.3126, 0.3126], ["P", "12b", 0.0079, 0.2505, 0.3783]], "relaxed_in": "r²SCAN+rVV10", "starting_structure": "a guess, made by putting other elements into another crystal's structure, and relaxing or resizing it with learned potentials", "slab": {"atoms": 140, "thickness_A": 20.5, "surface_cell": {"a": 9.18, "b": 20.53, "gamma": 90.0}}}, "values": {"surface_energy_J_per_m2": 1.05, "ionisation_energy_eV": 3.25, "electron_affinity_eV": 1.75, "ionisation_energy_hse06_eV": 3.34, "electron_affinity_hse06_eV": 1.51, "gap_at_face_eV": 0.56, "filled_surface_states_above_valence_top_eV": 0.17, "empty_surface_states_below_conduction_bottom_eV": 0.77, "tensile_surface_stress_averaged_over_directions_N_per_m": -0.2, "outer_atoms_move_out_from_slab_middle_A": {"La": 0.01, "Sr": 0.02}}, "ground_state": {"method": "r²SCAN+rVV10", "program": "dft", "energy_above_hull_meV_per_atom": 7, "magnetic_order": "none"}, "notes_on_the_results": {"notes": ["The cut breaks 12.7 Sr–P (3.02 to 3.37 Å) and 6.4 La–P (2.92 to 3.41 Å) bonds per nm², besides 3.2 Sr–La (3.62 Å) contacts, for the two new faces together.", "Another cut of this face gives 1.1 J/m².", "The remaining notes are on the crystal's structure and ground state.", "The crystal lies 7 meV per atom above another structure of this formula, one from our own calculations in space group R3c."]}, "run_times": {"this_property": ["The learned potential PET-OMat, first guess at the structure, which DFT may not use (28 atoms): 10 s on 4 vCPUs (AMD EPYC).", "The learned potential PET-OMat, screening and relaxations of candidate slabs, 6 runs: from 83 s (at most 128 atoms, 1 face) to 6.6 min (at most 128 atoms, 9 faces) on 16 vCPUs, summing to 17 min.", "r²SCAN+rVV10 relaxation in a fixed cell, 11 runs (cell with vacuum): from 38 s (56 atoms, 4 k-points, 6 steps) to 7.0 min (140 atoms, 6 k-points, 9 steps) on 16 vCPUs (AMD EPYC), summing to 22 min.", "r²SCAN+rVV10 single point, 21 runs: from 18 s (56 atoms, 4 k-points, cell with vacuum) to 4.4 min (140 atoms, 8 k-points, cell with vacuum) on 16 vCPUs (AMD EPYC), summing to 29 min.", "r²SCAN+rVV10 single point, 2 runs (28 atoms): 22 s (3×3×3 k-mesh) and 41 s (20 k-points) on 4 vCPUs (AMD EPYC).", "r²SCAN+rVV10 single point with band energies, 5 runs (cell with vacuum): from 2.4 min (84 atoms, 9 k-points, bands at 12 k-points) to 6.2 min (140 atoms, 8 k-points, bands at 9 k-points) on 16 vCPUs (AMD EPYC), summing to 22 min.", "r²SCAN+rVV10 single point with band energies (28 atoms, 3×3×3 k-mesh, bands at 1 k-point): 20 s on 4 vCPUs (AMD EPYC).", "HSE06 single point, 6 runs: from 29 s (28 atoms, 3×3×3 k-mesh) to 3.0 min (84 atoms, 2 k-points, cell with vacuum) on 16 vCPUs (AMD EPYC), summing to 13 min.", "Together these used 28 vCPU-hours.", "These runs were for 7 cuts of its faces together."]}}